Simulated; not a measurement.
{"formula": "V2AlC", "space_group": "P6_3/mmc", "property": "the optical frequencies, with the atoms that move in each", "method": {"name": "lattice dynamics at Γ, starting from the crystal as relaxed in HSE06", "program": "our DFT code", "run_in": "HSE06", "as_run": ["Our DFT code calculated the vibrations at Γ from displacements in HSE06, for the relaxed crystal. No second code here has checked a metal's vibrations in a hybrid."], "in_general": "The harmonic frequencies at the zone centre of the primitive cell are calculated in the ground state's own method and magnetic order, for a metal or an insulator. They leave out the longitudinal shift, anharmonicity and the rest of the zone, so they can't show that a crystal is stable. Against 15 or more crystals' measurements, r²SCAN's and HSE06's highest frequency was typically 2 or 3% off, more if soft. Our DFT code gives the force constants, or VASP the forces on displaced atoms, from which our own scripts take them. The scripts impose the crystal's symmetry and the acoustic sum rule, and find the modes."}, "notes": ["Our DFT code calculated the vibrations at Γ from displacements in HSE06, for the relaxed crystal. No second code here has checked a metal's vibrations in a hybrid."], "structure": {"cell": {"a": 2.874, "c": 12.992}, "sites": [["V", "4f", "1/3", "2/3", 0.5847], ["Al", "2c", "1/3", "2/3", 0.25], ["C", "2a", 0, 0, 0]], "relaxed_in": "HSE06", "starting_structure": "a calculated one from the Materials Project"}, "values": {"lowest_optical_vibration_at_Γ_in_cm⁻¹": 114, "highest_vibration_at_Γ_without_the_longitudinal_shift_in_cm⁻¹": 719}, "notes_on_the_results": {"notes": ["Optical vibrations at Γ in cm⁻¹, each with the element that has the largest share of its kinetic energy: 114 (×2, 90% V), 164 (×2, 87% Al), 170 (90% V), 202 (×2, 81% Al), 262 (×2, 100% V), 264 (×2, 87% V), 268 (64% Al), 356 (81% Al), 368 (100% V), 392 (64% V), 686 (90% C), 688 (90% C), 718 (×2, 90% C), 719 (×2, 90% C).", "Each element's frequency in cm⁻¹, if one of its atoms moved in every primitive cell, all in step, with the other atoms held, as a root mean square over sites and directions: V 276, Al 236 and C 673. That leaves out the forces between an atom and its own copies, the nearest 2.9 Å away, so an atom that moved alone could be far faster. The root mean square of all the frequencies at Γ, with the three acoustic ones as zero, is 406 cm⁻¹."]}, "run_times": {"this_calculation": ["Our DFT code, HSE06 finite-difference Γ-point phonons with their ground state (8 atoms, 1,156 k-points): 16 min on 32 vCPUs (AMD EPYC).", "Our DFT code, r²SCAN single point with band energies (8 atoms, 588 k-points, bands at 192 k-points): 9 s on 4 vCPUs (Intel Xeon).", "Together these used 8.3 vCPU-hours."]}}